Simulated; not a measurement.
{"material": "amorphous Sc₀.₇Ge₀.₃O₁.₆₅ on GaN", "family": "amorphous insulators on GaN and silicon carbide", "design": {"channel": "GaN", "host": "Sc", "guest": "Ge", "share": 0.3, "nitrogen": 0}, "what": "one periodic stack of amorphous Sc₀.₇Ge₀.₃O₁.₆₅ and GaN(0001), with two interfaces", "formula": "Ga120Sc30Ge13H18N120O80", "method": "Quenched from the melt with the learned potential PET-MAD, and partly relaxed in r²SCAN with the channel's inner planes held. The barriers use this stack's line-up, HSE06 edges for the channel, and dielectric-dependent PBE0 edges for the vibrating glass. The channel is two mirrored halves, whose backs are capped with hydrogen and face each other across a gap.", "check_against_measurements": {"summary": "Barriers for holes were compared with 18 photoemission values from three groups, mostly of simple oxides on GaN. A change of insulator within one group's values was 0.63 eV off, against 1.03 eV for predicting no change, but among the metal oxides alone it was hardly better than predicting no change. Barriers for electrons failed the same check (1.6 eV off, no better than no change), and oxynitrides, the interface's own dipole and the other properties are unchecked.", "properties": {"barrier for holes": {"bar": "missed, with an error in a change of 0.63 eV, where 0.5 was allowed and predicting no change gives 1.03", "least_change_taken_as_resolved": "0.65 eV"}}, "failed": {"barrier for electrons": "an error in a change of 1.63 eV, against a bar of 0.50 and 1.60 for predicting no change"}}, "known_limit": "Against 12 measured cases on GaN and SiC, ten of this method's conduction edges were within about 0.8 eV, as often high as low. MgO's was about 3 eV too low, and that of an oxide of Al and Ti 1.5 eV too high. So a change in the barrier for electrons between insulators was no better than predicting none.", "caveats": ["By our own rule, a cell is partly crystallised if its cations' strongest Bragg peak is over half a perfect crystal's. Glassy ones have 0.15 to 0.4 of it, and some lie between.", "The hybrid's gaps of these glasses can miss those of real films by about 2 eV either way. Silica's is 9.9 eV against a measured 8.9 (Afanas'ev and Stesmans, 2000), and MgO's barriers on GaN are 2.3 eV for holes and 0.1 for electrons, against a measured 1.2 and 2.8 (Supardan and colleagues, 2019)."], "quench_ps": 13.8, "partly_crystallised": false, "strongest_bragg_peak_of_the_cations": 0.292, "barriers_ev": {"electrons": 1.527, "holes": 1.301}, "r2scan_gap_at_one_k_point_ev": 2.414, "largest_force_left_ev_angstrom": 0.046, "structure_from_learned_potential": {"lattice_angstrom": [[9.567, 5.524, 0.0], [-9.567, 5.524, 0.0], [0.0, 0.0, 46.909]], "sites_fractional": [["Ga", 0.0047, 0.5046, 0.5982], ["Ga", 0.1763, 0.8401, 0.5984], ["Ga", 0.0068, 0.0051, 0.5964], ["Ga", 0.1727, 0.3371, 0.5975], ["Ga", 0.3368, 0.6676, 0.5998], ["Ga", 0.3358, 0.1707, 0.5967], ["Ga", 0.505, 0.5039, 0.599], ["Ga", 0.6718, 0.8327, 0.5983], ["Ga", 0.504, 0.0024, 0.5979], ["Ga", 0.67, 0.334, 0.5961], ["Ga", 0.8397, 0.6678, 0.5969], ["Ga", 0.8384, 0.1697, 0.598], ["N", 0.1709, 0.6707, 0.5851], ["N", 0.3396, 0.0054, 0.5837], ["N", 0.1707, 0.1712, 0.5832], ["N", 0.3381, 0.5018, 0.5842], ["N", 0.5046, 0.8348, 0.5855], ["N", 0.5038, 0.3368, 0.5845], ["N", 0.6727, 0.6674, 0.5841], ["N", 0.8373, 0.0026, 0.5843], ["N", 0.6716, 0.1673, 0.5839], ["N", 0.838, 0.5017, 0.5836], ["N", 0.0055, 0.8362, 0.5847], ["N", 0.005, 0.3373, 0.585], ["Ga", 0.1675, 0.6672, 0.5433], ["Ga", 0.3341, 0.0006, 0.5425], ["Ga", 0.1672, 0.1676, 0.5421], ["Ga", 0.3342, 0.5004, 0.543], ["Ga", 0.5004, 0.8331, 0.5434], ["Ga", 0.5003, 0.3343, 0.5428], ["Ga", 0.6671, 0.6665, 0.5428], ["Ga", 0.8334, 0.0002, 0.5428], ["Ga", 0.6671, 0.1662, 0.5425], ["Ga", 0.8343, 0.5004, 0.5423], ["Ga", 0.0009, 0.8335, 0.5428], ["Ga", 0.0007, 0.3339, 0.543], ["N", 0.0, 0.5, 0.5291], ["N", 0.1667, 0.8333, 0.5291], ["N", 0.0, 0.0, 0.5291], ["N", 0.1667, 0.3333, 0.5291], ["N", 0.3333, 0.6667, 0.5291], ["N", 0.3333, 0.1667, 0.5291], ["N", 0.5, 0.5, 0.5291], ["N", 0.6667, 0.8333, 0.5291], ["N", 0.5, 0.0, 0.5291], ["N", 0.6667, 0.3333, 0.5291], ["N", 0.8333, 0.6667, 0.5291], ["N", 0.8333, 0.1667, 0.5291], ["Ga", 0.0, 0.5, 0.4874], ["Ga", 0.1667, 0.8333, 0.4874], ["Ga", 0.0, 0.0, 0.4874], ["Ga", 0.1667, 0.3333, 0.4874], ["Ga", 0.3333, 0.6667, 0.4874], ["Ga", 0.3333, 0.1667, 0.4874], ["Ga", 0.5, 0.5, 0.4874], ["Ga", 0.6667, 0.8333, 0.4874], ["Ga", 0.5, 0.0, 0.4874], ["Ga", 0.6667, 0.3333, 0.4874], ["Ga", 0.8333, 0.6667, 0.4874], ["Ga", 0.8333, 0.1667, 0.4874], ["N", 0.1667, 0.6667, 0.4737], ["N", 0.3333, 1.0, 0.4737], ["N", 0.1667, 0.1667, 0.4737], ["N", 0.3333, 0.5, 0.4737], ["N", 0.5, 0.8333, 0.4737], ["N", 0.5, 0.3333, 0.4737], ["N", 0.6667, 0.6667, 0.4737], ["N", 0.8333, 1.0, 0.4737], ["N", 0.6667, 0.1667, 0.4737], ["N", 0.8333, 0.5, 0.4737], ["N", 0.0, 0.8333, 0.4737], ["N", 1.0, 0.3333, 0.4737], ["Ga", 0.1667, 0.6667, 0.432], ["Ga", 0.3333, 1.0, 0.432], ["Ga", 0.1667, 0.1667, 0.432], ["Ga", 0.3333, 0.5, 0.432], ["Ga", 0.5, 0.8333, 0.432], ["Ga", 0.5, 0.3333, 0.432], ["Ga", 0.6667, 0.6667, 0.432], ["Ga", 0.8333, 1.0, 0.432], ["Ga", 0.6667, 0.1667, 0.432], ["Ga", 0.8333, 0.5, 0.432], ["Ga", 0.0, 0.8333, 0.432], ["Ga", 1.0, 0.3333, 0.432], ["N", 0.0, 0.5, 0.4184], ["N", 0.1667, 0.8333, 0.4184], ["N", 0.0, 0.0, 0.4184], ["N", 0.1667, 0.3333, 0.4184], ["N", 0.3333, 0.6667, 0.4184], ["N", 0.3333, 0.1667, 0.4184], ["N", 0.5, 0.5, 0.4184], ["N", 0.6667, 0.8333, 0.4184], ["N", 0.5, 0.0, 0.4184], ["N", 0.6667, 0.3333, 0.4184], ["N", 0.8333, 0.6667, 0.4184], ["N", 0.8333, 0.1667, 0.4184], ["Ga", 0.0, 0.5, 0.3767], ["Ga", 0.1667, 0.8333, 0.3767], ["Ga", 0.0, 0.0, 0.3767], ["Ga", 0.1667, 0.3333, 0.3767], ["Ga", 0.3333, 0.6667, 0.3767], ["Ga", 0.3333, 0.1667, 0.3767], ["Ga", 0.5, 0.5, 0.3767], ["Ga", 0.6667, 0.8333, 0.3767], ["Ga", 0.5, 0.0, 0.3767], ["Ga", 0.6667, 0.3333, 0.3767], ["Ga", 0.8333, 0.6667, 0.3767], ["Ga", 0.8333, 0.1667, 0.3767], ["N", 0.1667, 0.6667, 0.363], ["N", 0.3333, 1.0, 0.363], ["N", 0.1667, 0.1667, 0.363], ["N", 0.3333, 0.5, 0.363], ["N", 0.5, 0.8333, 0.363], ["N", 0.5, 0.3333, 0.363], ["N", 0.6667, 0.6667, 0.363], ["N", 0.8333, 1.0, 0.363], ["N", 0.6667, 0.1667, 0.363], ["N", 0.8333, 0.5, 0.363], ["N", 0.0, 0.8333, 0.363], ["N", 1.0, 0.3333, 0.363], ["H", 0.3333, 1.0, 0.3413], ["H", 0.1667, 0.1667, 0.3413], ["H", 0.3333, 0.5, 0.3413], ["H", 0.5, 0.8333, 0.3413], ["H", 0.6667, 0.6667, 0.3413], ["H", 0.6667, 0.1667, 0.3413], ["H", 0.8333, 0.5, 0.3413], ["H", 0.0, 0.8333, 0.3413], ["H", 1.0, 0.3333, 0.3413], ["Ga", 0.9983, 0.4966, 0.9987], ["Ga", 0.1823, 0.8304, 0.9956], ["Ga", 0.0061, 0.9921, 0.0021], ["Ga", 0.1636, 0.3309, 0.0021], ["Ga", 0.3386, 0.6856, 0.0003], ["Ga", 0.3348, 0.174, 0.9994], ["Ga", 0.4963, 0.4996, 0.999], ["Ga", 0.6692, 0.8302, 0.004], ["Ga", 0.4858, 0.9783, 0.0001], ["Ga", 0.6638, 0.3281, 0.9982], ["Ga", 0.8322, 0.6604, 0.0004], ["Ga", 0.8334, 0.161, 0.9991], ["N", 0.1607, 0.6596, 0.0136], ["N", 0.3323, 0.0066, 0.0127], ["N", 0.1662, 0.1648, 0.0142], ["N", 0.3317, 0.5054, 0.0121], ["N", 0.51, 0.8319, 0.0173], ["N", 0.5025, 0.3373, 0.0133], ["N", 0.6645, 0.6605, 0.0141], ["N", 0.8397, 0.9993, 0.0136], ["N", 0.6611, 0.1555, 0.0106], ["N", 0.8309, 0.4924, 0.0132], ["N", 0.0019, 0.8252, 0.0135], ["N", 0.9948, 0.3285, 0.0133], ["Ga", 0.1653, 0.6661, 0.0548], ["Ga", 0.332, 0.0003, 0.0545], ["Ga", 0.1671, 0.166, 0.0558], ["Ga", 0.3341, 0.5022, 0.0547], ["Ga", 0.5007, 0.8332, 0.0572], ["Ga", 0.5008, 0.3341, 0.0549], ["Ga", 0.6663, 0.665, 0.0556], ["Ga", 0.8346, 0.0006, 0.0556], ["Ga", 0.6655, 0.1648, 0.0541], ["Ga", 0.8333, 0.4989, 0.0548], ["Ga", 0.0008, 0.8314, 0.0548], ["Ga", 0.999, 0.3333, 0.0552], ["N", 0.0, 0.5, 0.069], ["N", 0.1667, 0.8333, 0.069], ["N", 0.0, 0.0, 0.069], ["N", 0.1667, 0.3333, 0.069], ["N", 0.3333, 0.6667, 0.069], ["N", 0.3333, 0.1667, 0.069], ["N", 0.5, 0.5, 0.069], ["N", 0.6667, 0.8333, 0.069], ["N", 0.5, 0.0, 0.069], ["N", 0.6667, 0.3333, 0.069], ["N", 0.8333, 0.6667, 0.069], ["N", 0.8333, 0.1667, 0.069], ["Ga", 0.0, 0.5, 0.1107], ["Ga", 0.1667, 0.8333, 0.1107], ["Ga", 0.0, 0.0, 0.1107], ["Ga", 0.1667, 0.3333, 0.1107], ["Ga", 0.3333, 0.6667, 0.1107], ["Ga", 0.3333, 0.1667, 0.1107], ["Ga", 0.5, 0.5, 0.1107], ["Ga", 0.6667, 0.8333, 0.1107], ["Ga", 0.5, 0.0, 0.1107], ["Ga", 0.6667, 0.3333, 0.1107], ["Ga", 0.8333, 0.6667, 0.1107], ["Ga", 0.8333, 0.1667, 0.1107], ["N", 0.1667, 0.6667, 0.1244], ["N", 0.3333, 1.0, 0.1244], ["N", 0.1667, 0.1667, 0.1244], ["N", 0.3333, 0.5, 0.1244], ["N", 0.5, 0.8333, 0.1244], ["N", 0.5, 0.3333, 0.1244], ["N", 0.6667, 0.6667, 0.1244], ["N", 0.8333, 1.0, 0.1244], ["N", 0.6667, 0.1667, 0.1244], ["N", 0.8333, 0.5, 0.1244], ["N", 0.0, 0.8333, 0.1244], ["N", 1.0, 0.3333, 0.1244], ["Ga", 0.1667, 0.6667, 0.1661], ["Ga", 0.3333, 1.0, 0.1661], ["Ga", 0.1667, 0.1667, 0.1661], ["Ga", 0.3333, 0.5, 0.1661], ["Ga", 0.5, 0.8333, 0.1661], ["Ga", 0.5, 0.3333, 0.1661], ["Ga", 0.6667, 0.6667, 0.1661], ["Ga", 0.8333, 1.0, 0.1661], ["Ga", 0.6667, 0.1667, 0.1661], ["Ga", 0.8333, 0.5, 0.1661], ["Ga", 0.0, 0.8333, 0.1661], ["Ga", 1.0, 0.3333, 0.1661], ["N", 0.0, 0.5, 0.1797], ["N", 0.1667, 0.8333, 0.1797], ["N", 0.0, 0.0, 0.1797], ["N", 0.1667, 0.3333, 0.1797], ["N", 0.3333, 0.6667, 0.1797], ["N", 0.3333, 0.1667, 0.1797], ["N", 0.5, 0.5, 0.1797], ["N", 0.6667, 0.8333, 0.1797], ["N", 0.5, 0.0, 0.1797], ["N", 0.6667, 0.3333, 0.1797], ["N", 0.8333, 0.6667, 0.1797], ["N", 0.8333, 0.1667, 0.1797], ["Ga", 0.0, 0.5, 0.2215], ["Ga", 0.1667, 0.8333, 0.2215], ["Ga", 0.0, 0.0, 0.2215], ["Ga", 0.1667, 0.3333, 0.2215], ["Ga", 0.3333, 0.6667, 0.2215], ["Ga", 0.3333, 0.1667, 0.2215], ["Ga", 0.5, 0.5, 0.2215], ["Ga", 0.6667, 0.8333, 0.2215], ["Ga", 0.5, 0.0, 0.2215], ["Ga", 0.6667, 0.3333, 0.2215], ["Ga", 0.8333, 0.6667, 0.2215], ["Ga", 0.8333, 0.1667, 0.2215], ["N", 0.1667, 0.6667, 0.2351], ["N", 0.3333, 1.0, 0.2351], ["N", 0.1667, 0.1667, 0.2351], ["N", 0.3333, 0.5, 0.2351], ["N", 0.5, 0.8333, 0.2351], ["N", 0.5, 0.3333, 0.2351], ["N", 0.6667, 0.6667, 0.2351], ["N", 0.8333, 1.0, 0.2351], ["N", 0.6667, 0.1667, 0.2351], ["N", 0.8333, 0.5, 0.2351], ["N", 0.0, 0.8333, 0.2351], ["N", 1.0, 0.3333, 0.2351], ["H", 0.3333, 1.0, 0.2569], ["H", 0.1667, 0.1667, 0.2569], ["H", 0.3333, 0.5, 0.2569], ["H", 0.5, 0.8333, 0.2569], ["H", 0.6667, 0.6667, 0.2569], ["H", 0.6667, 0.1667, 0.2569], ["H", 0.8333, 0.5, 0.2569], ["H", 0.0, 0.8333, 0.2569], ["H", 1.0, 0.3333, 0.2569], ["O", 0.0649, 0.4046, 0.7593], ["Sc", 0.0276, 0.3478, 0.9338], ["O", 0.982, 0.4715, 0.9591], ["Sc", 0.1867, 0.5351, 0.7301], ["O", 0.6774, 0.8345, 0.9636], ["O", 0.2352, 0.0448, 0.8034], ["O", 0.884, 0.8404, 0.7963], ["O", 0.0062, 0.8598, 0.7373], ["O", 0.7872, 0.6281, 0.9618], ["O", 0.6332, 0.4396, 0.9103], ["Sc", 0.6788, 0.6636, 0.6626], ["O", 0.5606, 0.5864, 0.8026], ["O", 0.2357, 0.4435, 0.9184], ["O", 0.3208, 0.178, 0.6363], ["O", 0.1713, 0.8944, 0.8536], ["O", 0.8592, 0.6542, 0.6375], ["Sc", 0.2808, 0.0677, 0.8828], ["O", 0.9829, 0.4906, 0.6383], ["O", 0.7098, 0.8303, 0.6366], ["O", 0.0281, 0.1653, 0.6808], ["Sc", 0.4432, 0.6156, 0.8315], ["Ge", 0.8255, 0.4783, 0.6541], ["Sc", 0.3291, 0.9409, 0.826], ["O", 0.1526, 0.3095, 0.9628], ["Sc", 0.3335, 0.1396, 0.7675], ["O", 0.8985, 0.863, 0.8543], ["Sc", 0.8226, 0.4787, 0.9362], ["Ge", 0.3313, 0.3222, 0.719], ["Sc", 0.4919, 0.2469, 0.9304], ["Ge", 0.8398, 0.224, 0.8836], ["Sc", 0.8461, 0.9964, 0.6592], ["O", 0.8425, 0.1664, 0.6381], ["Sc", 0.742, 0.8723, 0.8769], ["O", 0.0122, 0.2548, 0.8922], ["Ge", 0.4033, 0.8818, 0.7532], ["O", 0.7332, 0.5204, 0.681], ["Ge", 0.159, 0.5949, 0.8417], ["O", 0.6104, 0.6613, 0.8963], ["O", 0.2818, 0.9272, 0.7373], ["O", 0.1724, 0.328, 0.6382], ["O", 0.228, 0.4826, 0.8492], ["O", 0.2071, 0.1678, 0.7361], ["Sc", 0.0312, 0.8346, 0.6611], ["Sc", 0.7471, 0.6963, 0.8223], ["O", 0.8609, 0.1397, 0.9576], ["O", 0.8056, 0.1949, 0.7359], ["O", 0.025, 0.1415, 0.8017], ["O", 0.8473, 0.3325, 0.9127], ["Ge", 0.109, 0.7875, 0.7275], ["O", 0.5175, 0.529, 0.6378], ["O", 0.7162, 0.0225, 0.6882], ["O", 0.9021, 0.0367, 0.7397], ["O", 0.3145, 0.3208, 0.6818], ["O", 0.6601, 0.3235, 0.9589], ["Sc", 0.037, 0.0276, 0.7117], ["Ge", 0.3077, 0.3591, 0.9419], ["O", 0.0271, 0.023, 0.6361], ["Sc", 0.0115, 0.3471, 0.6655], ["O", 0.9808, 0.9593, 0.9605], ["O", 0.1779, 0.0358, 0.6802], ["O", 0.7472, 0.3902, 0.7468], ["Ge", 0.1767, 0.1788, 0.6573], ["Sc", 0.3571, 0.0446, 0.66], ["Sc", 0.215, 0.3395, 0.8795], ["O", 0.8131, 0.2941, 0.8531], ["O", 0.038, 0.5333, 0.8125], ["Sc", 0.522, 0.6507, 0.7307], ["O", 0.1127, 0.8024, 0.9594], ["Sc", 0.8241, 0.8181, 0.7565], ["O", 0.3227, 0.7406, 0.8354], ["Ge", 0.6867, 0.2123, 0.7612], ["Ge", 0.606, 0.5159, 0.8797], ["O", 0.456, 0.442, 0.8569], ["Sc", 0.6583, 0.6631, 0.9382], ["Sc", 0.0466, 0.0057, 0.8225], ["O", 0.8791, 0.8618, 0.6833], ["O", 0.346, 0.2269, 0.9611], ["Sc", 0.3669, 0.2485, 0.829], ["O", 0.6887, 0.3351, 0.6352], ["O", 0.8184, 0.2625, 0.7878], ["O", 0.4696, 0.5083, 0.9574], ["O", 0.5304, 0.1714, 0.686], ["O", 0.9147, 0.6837, 0.9153], ["O", 0.5369, 0.2017, 0.776], ["O", 0.4237, 0.1255, 0.8466], ["Sc", 0.6549, 0.3542, 0.7071], ["O", 0.0933, 0.7535, 0.6916], ["O", 0.0315, 0.6019, 0.8639], ["Sc", 0.9381, 0.4813, 0.7743], ["O", 0.3269, 0.6437, 0.6375], ["O", 0.1016, 0.9367, 0.9056], ["O", 0.7578, 0.5729, 0.8577], ["O", 0.1989, 0.1745, 0.8547], ["O", 0.6732, 0.6199, 0.7482], ["O", 0.6618, 0.8479, 0.7404], ["Sc", 0.9984, 0.7714, 0.8752], ["Sc", 0.3525, 0.5242, 0.6625], ["O", 0.3603, 0.8328, 0.9754], ["O", 0.3981, 0.317, 0.7886], ["O", 0.8295, 0.3498, 0.6807], ["O", 0.4281, 0.0895, 0.9076], ["O", 0.5699, 0.0227, 0.7423], ["O", 0.7809, 0.516, 0.8005], ["O", 0.3319, 0.4674, 0.7338], ["O", 0.5262, 0.6373, 0.6892], ["O", 0.3714, 0.7228, 0.7384], ["O", 0.4894, 0.3374, 0.7303], ["Ge", 0.8329, 0.9745, 0.9484], ["O", 0.1967, 0.8757, 0.6369], ["Sc", 0.8543, 0.4692, 0.8376], ["Sc", 0.6016, 0.4479, 0.7745], ["Sc", 0.6716, 0.1563, 0.6616], ["O", 0.332, 0.2819, 0.9093], ["O", 0.8144, 0.8788, 0.9179], ["O", 0.506, 0.0296, 0.6369], ["Sc", 0.9606, 0.2068, 0.7708], ["Ge", 0.0188, 0.8396, 0.9362], ["O", 0.072, 0.6356, 0.7457], ["Ge", 0.7283, 0.0162, 0.7256], ["O", 0.7379, 0.044, 0.8835], ["O", 0.3887, 0.8979, 0.7887], ["O", 0.622, 0.7618, 0.8437], ["O", 0.1661, 0.4792, 0.6892]]}, "structure_after_r2scan": {"lattice_angstrom": [[9.567, 5.524, 0.0], [-9.567, 5.524, 0.0], [0.0, 0.0, 46.909]], "sites_fractional": [["Ga", 0.0028, 0.5064, 0.5985], ["Ga", 0.1743, 0.8419, 0.5989], ["Ga", 0.005, 0.007, 0.5969], ["Ga", 0.1709, 0.3389, 0.5978], ["Ga", 0.3349, 0.6692, 0.5998], ["Ga", 0.3341, 0.1727, 0.5972], ["Ga", 0.5032, 0.5057, 0.5994], ["Ga", 0.6704, 0.8348, 0.5984], ["Ga", 0.5018, 0.0047, 0.5983], ["Ga", 0.6686, 0.3361, 0.5963], ["Ga", 0.8379, 0.6695, 0.5971], ["Ga", 0.8364, 0.1715, 0.5982], ["N", 0.169, 0.6724, 0.5853], ["N", 0.3376, 0.0074, 0.584], ["N", 0.169, 0.1729, 0.5835], ["N", 0.3366, 0.5033, 0.5844], ["N", 0.5032, 0.8371, 0.5858], ["N", 0.5022, 0.3385, 0.5848], ["N", 0.6711, 0.6692, 0.5844], ["N", 0.8362, 0.0046, 0.5845], ["N", 0.6699, 0.1693, 0.5841], ["N", 0.8366, 0.5035, 0.5837], ["N", 0.0039, 0.8382, 0.5849], ["N", 0.0034, 0.3392, 0.5852], ["Ga", 0.1673, 0.6675, 0.5434], ["Ga", 0.3339, 0.0009, 0.5427], ["Ga", 0.1671, 0.1678, 0.5423], ["Ga", 0.334, 0.5006, 0.5431], ["Ga", 0.5002, 0.8336, 0.5436], ["Ga", 0.5001, 0.3345, 0.543], ["Ga", 0.6669, 0.6666, 0.5429], ["Ga", 0.8333, 0.0005, 0.5429], ["Ga", 0.6669, 0.1664, 0.5427], ["Ga", 0.8342, 0.5006, 0.5425], ["Ga", 0.0008, 0.8339, 0.543], ["Ga", 0.0006, 0.3342, 0.5431], ["N", 0.0, 0.5, 0.5291], ["N", 0.1667, 0.8333, 0.5291], ["N", 0.0, 0.0, 0.5291], ["N", 0.1667, 0.3333, 0.5291], ["N", 0.3333, 0.6667, 0.5291], ["N", 0.3333, 0.1667, 0.5291], ["N", 0.5, 0.5, 0.5291], ["N", 0.6667, 0.8333, 0.5291], ["N", 0.5, 0.0, 0.5291], ["N", 0.6667, 0.3333, 0.5291], ["N", 0.8333, 0.6667, 0.5291], ["N", 0.8333, 0.1667, 0.5291], ["Ga", 0.0, 0.5, 0.4874], ["Ga", 0.1667, 0.8333, 0.4874], ["Ga", 0.0, 0.0, 0.4874], ["Ga", 0.1667, 0.3333, 0.4874], ["Ga", 0.3333, 0.6667, 0.4874], ["Ga", 0.3333, 0.1667, 0.4874], ["Ga", 0.5, 0.5, 0.4874], ["Ga", 0.6667, 0.8333, 0.4874], ["Ga", 0.5, 0.0, 0.4874], ["Ga", 0.6667, 0.3333, 0.4874], ["Ga", 0.8333, 0.6667, 0.4874], ["Ga", 0.8333, 0.1667, 0.4874], ["N", 0.1667, 0.6667, 0.4737], ["N", 0.3333, 1.0, 0.4737], ["N", 0.1667, 0.1667, 0.4737], ["N", 0.3333, 0.5, 0.4737], ["N", 0.5, 0.8333, 0.4737], ["N", 0.5, 0.3333, 0.4737], ["N", 0.6667, 0.6667, 0.4737], ["N", 0.8333, 1.0, 0.4737], ["N", 0.6667, 0.1667, 0.4737], ["N", 0.8333, 0.5, 0.4737], ["N", 0.0, 0.8333, 0.4737], ["N", 1.0, 0.3333, 0.4737], ["Ga", 0.1667, 0.6667, 0.432], ["Ga", 0.3333, 1.0, 0.432], ["Ga", 0.1667, 0.1667, 0.432], ["Ga", 0.3333, 0.5, 0.432], ["Ga", 0.5, 0.8333, 0.432], ["Ga", 0.5, 0.3333, 0.432], ["Ga", 0.6667, 0.6667, 0.432], ["Ga", 0.8333, 1.0, 0.432], ["Ga", 0.6667, 0.1667, 0.432], ["Ga", 0.8333, 0.5, 0.432], ["Ga", 0.0, 0.8333, 0.432], ["Ga", 1.0, 0.3333, 0.432], ["N", 0.0, 0.5, 0.4184], ["N", 0.1667, 0.8333, 0.4184], ["N", 0.0, 0.0, 0.4184], ["N", 0.1667, 0.3333, 0.4184], ["N", 0.3333, 0.6667, 0.4184], ["N", 0.3333, 0.1667, 0.4184], ["N", 0.5, 0.5, 0.4184], ["N", 0.6667, 0.8333, 0.4184], ["N", 0.5, 0.0, 0.4184], ["N", 0.6667, 0.3333, 0.4184], ["N", 0.8333, 0.6667, 0.4184], ["N", 0.8333, 0.1667, 0.4184], ["Ga", 0.0, 0.5, 0.3767], ["Ga", 0.1667, 0.8333, 0.3767], ["Ga", 0.0, 0.0, 0.3767], ["Ga", 0.1667, 0.3333, 0.3767], ["Ga", 0.3333, 0.6667, 0.3767], ["Ga", 0.3333, 0.1667, 0.3767], ["Ga", 0.5, 0.5, 0.3767], ["Ga", 0.6667, 0.8333, 0.3767], ["Ga", 0.5, 0.0, 0.3767], ["Ga", 0.6667, 0.3333, 0.3767], ["Ga", 0.8333, 0.6667, 0.3767], ["Ga", 0.8333, 0.1667, 0.3767], ["N", 0.1667, 0.6667, 0.363], ["N", 0.3333, 1.0, 0.363], ["N", 0.1667, 0.1667, 0.363], ["N", 0.3333, 0.5, 0.363], ["N", 0.5, 0.8333, 0.363], ["N", 0.5, 0.3333, 0.363], ["N", 0.6667, 0.6667, 0.363], ["N", 0.8333, 1.0, 0.363], ["N", 0.6667, 0.1667, 0.363], ["N", 0.8333, 0.5, 0.363], ["N", 0.0, 0.8333, 0.363], ["N", 1.0, 0.3333, 0.363], ["H", 0.3333, 1.0, 0.3413], ["H", 0.1667, 0.1667, 0.3413], ["H", 0.3333, 0.5, 0.3413], ["H", 0.5, 0.8333, 0.3413], ["H", 0.6667, 0.6667, 0.3413], ["H", 0.6667, 0.1667, 0.3413], ["H", 0.8333, 0.5, 0.3413], ["H", 0.0, 0.8333, 0.3413], ["H", 1.0, 0.3333, 0.3413], ["Ga", 0.9952, 0.4951, 0.9988], ["Ga", 0.1777, 0.8284, 0.9956], ["Ga", 0.0029, 0.9904, 0.002], ["Ga", 0.1607, 0.3294, 0.0021], ["Ga", 0.3361, 0.6838, 0.0], ["Ga", 0.3318, 0.1726, 0.9994], ["Ga", 0.4935, 0.4979, 0.999], ["Ga", 0.6662, 0.8284, 0.0042], ["Ga", 0.4827, 0.9762, 0.9995], ["Ga", 0.6606, 0.3264, 0.9984], ["Ga", 0.8286, 0.6586, 0.0005], ["Ga", 0.8309, 0.1595, 0.9991], ["N", 0.1588, 0.6586, 0.0136], ["N", 0.3296, 0.0046, 0.0125], ["N", 0.1632, 0.1631, 0.0142], ["N", 0.3292, 0.5039, 0.0121], ["N", 0.507, 0.8306, 0.0174], ["N", 0.4995, 0.3358, 0.0134], ["N", 0.6615, 0.6589, 0.0142], ["N", 0.8371, 0.9977, 0.0137], ["N", 0.6586, 0.154, 0.0105], ["N", 0.828, 0.491, 0.0133], ["N", 0.9993, 0.8239, 0.0135], ["N", 0.9923, 0.3272, 0.0134], ["Ga", 0.1651, 0.666, 0.0548], ["Ga", 0.3317, 0.0002, 0.0544], ["Ga", 0.1667, 0.1658, 0.0557], ["Ga", 0.3338, 0.5021, 0.0546], ["Ga", 0.5004, 0.8331, 0.0572], ["Ga", 0.5004, 0.334, 0.0549], ["Ga", 0.6658, 0.6648, 0.0556], ["Ga", 0.8344, 0.0005, 0.0556], ["Ga", 0.665, 0.1645, 0.054], ["Ga", 0.8329, 0.4988, 0.0548], ["Ga", 0.0004, 0.8313, 0.0548], ["Ga", 0.9986, 0.3332, 0.0552], ["N", 0.0, 0.5, 0.069], ["N", 0.1667, 0.8333, 0.069], ["N", 0.0, 0.0, 0.069], ["N", 0.1667, 0.3333, 0.069], ["N", 0.3333, 0.6667, 0.069], ["N", 0.3333, 0.1667, 0.069], ["N", 0.5, 0.5, 0.069], ["N", 0.6667, 0.8333, 0.069], ["N", 0.5, 0.0, 0.069], ["N", 0.6667, 0.3333, 0.069], ["N", 0.8333, 0.6667, 0.069], ["N", 0.8333, 0.1667, 0.069], ["Ga", 0.0, 0.5, 0.1107], ["Ga", 0.1667, 0.8333, 0.1107], ["Ga", 0.0, 0.0, 0.1107], ["Ga", 0.1667, 0.3333, 0.1107], ["Ga", 0.3333, 0.6667, 0.1107], ["Ga", 0.3333, 0.1667, 0.1107], ["Ga", 0.5, 0.5, 0.1107], ["Ga", 0.6667, 0.8333, 0.1107], ["Ga", 0.5, 0.0, 0.1107], ["Ga", 0.6667, 0.3333, 0.1107], ["Ga", 0.8333, 0.6667, 0.1107], ["Ga", 0.8333, 0.1667, 0.1107], ["N", 0.1667, 0.6667, 0.1244], ["N", 0.3333, 1.0, 0.1244], ["N", 0.1667, 0.1667, 0.1244], ["N", 0.3333, 0.5, 0.1244], ["N", 0.5, 0.8333, 0.1244], ["N", 0.5, 0.3333, 0.1244], ["N", 0.6667, 0.6667, 0.1244], ["N", 0.8333, 1.0, 0.1244], ["N", 0.6667, 0.1667, 0.1244], ["N", 0.8333, 0.5, 0.1244], ["N", 0.0, 0.8333, 0.1244], ["N", 1.0, 0.3333, 0.1244], ["Ga", 0.1667, 0.6667, 0.1661], ["Ga", 0.3333, 1.0, 0.1661], ["Ga", 0.1667, 0.1667, 0.1661], ["Ga", 0.3333, 0.5, 0.1661], ["Ga", 0.5, 0.8333, 0.1661], ["Ga", 0.5, 0.3333, 0.1661], ["Ga", 0.6667, 0.6667, 0.1661], ["Ga", 0.8333, 1.0, 0.1661], ["Ga", 0.6667, 0.1667, 0.1661], ["Ga", 0.8333, 0.5, 0.1661], ["Ga", 0.0, 0.8333, 0.1661], ["Ga", 1.0, 0.3333, 0.1661], ["N", 0.0, 0.5, 0.1797], ["N", 0.1667, 0.8333, 0.1797], ["N", 0.0, 0.0, 0.1797], ["N", 0.1667, 0.3333, 0.1797], ["N", 0.3333, 0.6667, 0.1797], ["N", 0.3333, 0.1667, 0.1797], ["N", 0.5, 0.5, 0.1797], ["N", 0.6667, 0.8333, 0.1797], ["N", 0.5, 0.0, 0.1797], ["N", 0.6667, 0.3333, 0.1797], ["N", 0.8333, 0.6667, 0.1797], ["N", 0.8333, 0.1667, 0.1797], ["Ga", 0.0, 0.5, 0.2215], ["Ga", 0.1667, 0.8333, 0.2215], ["Ga", 0.0, 0.0, 0.2215], ["Ga", 0.1667, 0.3333, 0.2215], ["Ga", 0.3333, 0.6667, 0.2215], ["Ga", 0.3333, 0.1667, 0.2215], ["Ga", 0.5, 0.5, 0.2215], ["Ga", 0.6667, 0.8333, 0.2215], ["Ga", 0.5, 0.0, 0.2215], ["Ga", 0.6667, 0.3333, 0.2215], ["Ga", 0.8333, 0.6667, 0.2215], ["Ga", 0.8333, 0.1667, 0.2215], ["N", 0.1667, 0.6667, 0.2351], ["N", 0.3333, 1.0, 0.2351], ["N", 0.1667, 0.1667, 0.2351], ["N", 0.3333, 0.5, 0.2351], ["N", 0.5, 0.8333, 0.2351], ["N", 0.5, 0.3333, 0.2351], ["N", 0.6667, 0.6667, 0.2351], ["N", 0.8333, 1.0, 0.2351], ["N", 0.6667, 0.1667, 0.2351], ["N", 0.8333, 0.5, 0.2351], ["N", 0.0, 0.8333, 0.2351], ["N", 1.0, 0.3333, 0.2351], ["H", 0.3333, 1.0, 0.2569], ["H", 0.1667, 0.1667, 0.2569], ["H", 0.3333, 0.5, 0.2569], ["H", 0.5, 0.8333, 0.2569], ["H", 0.6667, 0.6667, 0.2569], ["H", 0.6667, 0.1667, 0.2569], ["H", 0.8333, 0.5, 0.2569], ["H", 0.0, 0.8333, 0.2569], ["H", 1.0, 0.3333, 0.2569], ["O", 0.0553, 0.4099, 0.7596], ["Sc", 0.0228, 0.3478, 0.934], ["O", 0.9749, 0.4694, 0.9594], ["Sc", 0.1789, 0.54, 0.7304], ["O", 0.6727, 0.8314, 0.9641], ["O", 0.224, 0.0473, 0.8036], ["O", 0.872, 0.84, 0.7968], ["O", 0.9989, 0.8659, 0.738], ["O", 0.7805, 0.6252, 0.9623], ["O", 0.6245, 0.4375, 0.9103], ["Sc", 0.673, 0.6676, 0.663], ["O", 0.5471, 0.5861, 0.8027], ["O", 0.2306, 0.4422, 0.9187], ["O", 0.3163, 0.182, 0.6368], ["O", 0.1575, 0.8941, 0.8532], ["O", 0.8552, 0.6583, 0.6377], ["Sc", 0.2713, 0.0677, 0.8831], ["O", 0.9784, 0.4934, 0.6385], ["O", 0.7064, 0.8342, 0.6368], ["O", 0.0221, 0.1699, 0.681], ["Sc", 0.4305, 0.6152, 0.8314], ["Ge", 0.822, 0.4832, 0.6544], ["Sc", 0.317, 0.9429, 0.8258], ["O", 0.1477, 0.3087, 0.963], ["Sc", 0.3234, 0.1419, 0.7676], ["O", 0.8849, 0.8587, 0.8547], ["Sc", 0.8156, 0.4759, 0.9365], ["Ge", 0.324, 0.3282, 0.7196], ["Sc", 0.4852, 0.2444, 0.9305], ["Ge", 0.8316, 0.223, 0.8841], ["Sc", 0.84, 0.0011, 0.6596], ["O", 0.8366, 0.1695, 0.6383], ["Sc", 0.7292, 0.8691, 0.8772], ["O", 0.0048, 0.2557, 0.8927], ["Ge", 0.3966, 0.8897, 0.753], ["O", 0.7291, 0.5259, 0.6812], ["Ge", 0.1464, 0.5938, 0.8415], ["O", 0.6029, 0.6586, 0.8965], ["O", 0.2733, 0.9337, 0.7377], ["O", 0.1681, 0.3315, 0.6384], ["O", 0.217, 0.4832, 0.8496], ["O", 0.1993, 0.1739, 0.7365], ["Sc", 0.0246, 0.8401, 0.6612], ["Sc", 0.7345, 0.693, 0.8223], ["O", 0.8564, 0.1373, 0.9578], ["O", 0.7992, 0.2004, 0.7379], ["O", 0.0082, 0.1399, 0.8031], ["O", 0.8398, 0.3307, 0.9134], ["Ge", 0.1016, 0.7942, 0.7277], ["O", 0.5126, 0.5314, 0.6381], ["O", 0.7129, 0.031, 0.6889], ["O", 0.8948, 0.0422, 0.7403], ["O", 0.3078, 0.3255, 0.6823], ["O", 0.653, 0.3217, 0.9592], ["Sc", 0.0292, 0.0334, 0.7121], ["Ge", 0.3025, 0.3574, 0.9419], ["O", 0.022, 0.0271, 0.6366], ["Sc", 0.0065, 0.3511, 0.6658], ["O", 0.9738, 0.9553, 0.9606], ["O", 0.1721, 0.0408, 0.6807], ["O", 0.7394, 0.3965, 0.7467], ["Ge", 0.1722, 0.1833, 0.6578], ["Sc", 0.3507, 0.0475, 0.6606], ["Sc", 0.2071, 0.3401, 0.8796], ["O", 0.804, 0.2921, 0.8537], ["O", 0.0258, 0.5322, 0.8124], ["Sc", 0.514, 0.6593, 0.7309], ["O", 0.1084, 0.8001, 0.9594], ["Sc", 0.8154, 0.8243, 0.7568], ["O", 0.3088, 0.74, 0.8344], ["Ge", 0.6785, 0.2205, 0.762], ["Ge", 0.5954, 0.5125, 0.8798], ["O", 0.4445, 0.4396, 0.8574], ["Sc", 0.6527, 0.6606, 0.9381], ["Sc", 0.033, 0.0038, 0.8232], ["O", 0.8734, 0.8672, 0.6838], ["O", 0.3399, 0.2246, 0.9613], ["Sc", 0.352, 0.2469, 0.8289], ["O", 0.6852, 0.3405, 0.6355], ["O", 0.8089, 0.2722, 0.7891], ["O", 0.4651, 0.5057, 0.9576], ["O", 0.5247, 0.1764, 0.6862], ["O", 0.9062, 0.6809, 0.9157], ["O", 0.5297, 0.2116, 0.7767], ["O", 0.4114, 0.1263, 0.8468], ["Sc", 0.6468, 0.3591, 0.7071], ["O", 0.0859, 0.7599, 0.6918], ["O", 0.0185, 0.6, 0.8636], ["Sc", 0.9294, 0.4879, 0.774], ["O", 0.3217, 0.6471, 0.6375], ["O", 0.0929, 0.9334, 0.9058], ["O", 0.7452, 0.5681, 0.8576], ["O", 0.1866, 0.1734, 0.8554], ["O", 0.6629, 0.6265, 0.7488], ["O", 0.6527, 0.8558, 0.7415], ["Sc", 0.9869, 0.7688, 0.8753], ["Sc", 0.3473, 0.5283, 0.6627], ["O", 0.359, 0.83, 0.9749], ["O", 0.3838, 0.3183, 0.7886], ["O", 0.8246, 0.3546, 0.6811], ["O", 0.4167, 0.0852, 0.9081], ["O", 0.5609, 0.0315, 0.7416], ["O", 0.7687, 0.5197, 0.8007], ["O", 0.3255, 0.474, 0.7344], ["O", 0.5201, 0.6424, 0.6894], ["O", 0.3634, 0.7296, 0.7388], ["O", 0.4821, 0.3431, 0.7307], ["Ge", 0.8264, 0.9716, 0.9483], ["O", 0.1912, 0.8803, 0.6372], ["Sc", 0.8407, 0.4643, 0.837], ["Sc", 0.5885, 0.4508, 0.7746], ["Sc", 0.6664, 0.1621, 0.6618], ["O", 0.3238, 0.2783, 0.9093], ["O", 0.8066, 0.876, 0.9179], ["O", 0.5008, 0.0356, 0.6371], ["Sc", 0.9502, 0.2122, 0.7722], ["Ge", 0.0124, 0.8363, 0.9365], ["O", 0.0664, 0.6431, 0.746], ["Ge", 0.7209, 0.0238, 0.7263], ["O", 0.7293, 0.0432, 0.8846], ["O", 0.3851, 0.9098, 0.7885], ["O", 0.6083, 0.7575, 0.8445], ["O", 0.1604, 0.4826, 0.6896]]}, "definitions": "The barrier for holes is the channel's valence edge less the insulator's, and that for electrons is the insulator's conduction edge less the channel's. By our own rule, the glass's valence edge passes over one filled level for every 20 anions, which in oxides usually puts it 0.2 to 0.7 eV under the highest, and with nitrogen can put it further. Its conduction edge passes over up to as many empty levels that are spread over fewer than ten atoms.", "run_times": ["r²SCAN and HSE06 on the channel's crystal (4 atoms): 11 s on 16 vCPUs (Intel Xeon).", "melt, quench and vibrations of the glass with PET-MAD, 6 runs (106 atoms): 1,790 to 2,184 s each on 4 vCPUs (AMD EPYC).", "r²SCAN relaxation of the glass in the DFT code, 6 runs (106 atoms): 248 to 671 s each on 16 vCPUs (AMD EPYC, Intel Xeon).", "levels of the glass in the DFT code, once with HSE06 and twice with dielectric-dependent PBE0, 6 runs (106 atoms): 254 to 544 s each on 16 vCPUs (AMD EPYC, Intel Xeon).", "melt and quench of the insulator on the channel with PET-MAD, 10 runs (291 atoms): 584 to 1,786 s each on 16 vCPUs (AMD EPYC, Intel Xeon).", "r²SCAN relaxation of the stack in the DFT code, 10 runs (381 atoms): 307 to 1,155 s each on 16 vCPUs (AMD EPYC, Intel Xeon)."]}